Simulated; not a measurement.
{"formula": "Cu2MgSiS4", "space_group": "I-42m", "property": "relaxed structure and formation energy", "method": {"name": "r²SCAN", "program": "dft", "known_error": "On compounds other than oxides and halides in our tests, it missed measured formation enthalpies by 0.06 eV per atom and volumes by 1.6% on average. Its competing phases and elements may have used any of our builds. Put on one zero, their energies agreed within 0.13 meV per atom in nine of ten, but about one magnetic run in fifty ended in another state."}, "notes": ["A learned potential took the relaxation's first steps, and DFT finished it. No distortion of lower symmetry was looked for, except any that an order of spins or orbitals brings, so the crystal may be unstable against one.", "The hull is built from a list of measured and predicted phases of these elements, in the same method. Most of those were relaxed by a learned potential and then loosely by DFT, which in a few left the potential's cell as it was.", "In our tests the cohesive energies of 22 transition metals missed by 0.4 eV per atom on average, and a compound carries its elements' errors in proportion.", "The formation energy is relative to fcc Cu, hcp Mg, diamond Si and orthorhombic S₈.", "r²SCAN puts Cu's and Ag's filled d levels too high, so such a compound's gap is typically 0.6 to 1.1 eV too narrow, and can close."], "structure": {"cell": {"a": 5.391, "c": 10.228}, "sites": [["Cu", "4d", 0, 0.5, 0.25], ["Mg", "2a", 0, 0, 0], ["Si", "2b", 0, 0, 0.5], ["S", "8i", 0.2249, 0.2249, 0.3742]], "relaxed_in": "r²SCAN", "before_relaxation": {"source": "a calculated one from the Open Quantum Materials Database", "space_group": "I-42m", "cell": {"a": 5.409, "c": 10.301}, "sites": [["Cu", "4d", 0, 0.5, 0.25], ["Mg", "2a", 0, 0, 0], ["Si", "2b", 0, 0, 0.5], ["S", "8i", 0.2253, 0.2253, 0.3745]]}}, "values": {"formation_energy_eV_per_atom": -0.846, "energy_above_hull_meV_per_atom": 3, "cohesive_energy_eV_per_atom": 4.09, "band_gap_eV": 2.12, "gap_is_direct": true, "least_direct_gap_eV": 2.12, "density_g_per_cm3": 3.44, "volume_Å3_per_atom": 18.58, "magnetic_order": "none", "dimensions_of_bonding": 3, "is_polar": false, "nearest_neighbours_Å": {"Si–S": 2.14, "Cu–S": 2.3, "Mg–S": 2.46}, "neighbours": {"Cu": "4 S at 2.30 Å [CuS₄ tetrahedron]", "Mg": "4 S at 2.46 Å [MgS₄ tetrahedron, angles 106 to 117°]", "Si": "4 S at 2.14 Å [SiS₄ tetrahedron]", "S": "1 Si at 2.14 Å, 2 Cu at 2.30 Å and 1 Mg at 2.46 Å"}, "shortest_distances_of_other_pairs_Å": {"Cu–Mg": 3.72, "Cu–Si": 3.72, "Cu–Cu": 3.81, "Mg–Si": 3.81}, "lowest_mixture_of_other_formulas": [{"formula": "Cu3SiS4", "space_group": "I-42m", "share_of_atoms": 0.5, "formation_energy_eV_per_atom": -0.536, "structure_is_from": "Alexandria"}, {"formula": "Mg2SiS4", "space_group": "Pnma", "share_of_atoms": 0.438, "formation_energy_eV_per_atom": -1.327, "structure_is_from": "the Materials Project"}, {"formula": "Cu", "share_of_atoms": 0.062}], "energy_above_that_mixture_meV_per_atom": 3}, "measured": ["Measured on MgCu2SiS4 (Pmn21): band gap 3.2 eV (powder, UV/Vis/NIR diffuse reflectance).", "Measured on Cu2MgSiS4 (orthorhombic, Pmn21): band gap 3.2 eV.", "Measured on Cu2MgSiS4 (orthorhombic, Pmn21): density 3.392 g/cm³ (from X-ray cell).", "Measured on Cu2MgSiS4 (phase not stated): density 3.392 g/cm³ (X-ray density, orthorhombic).", "Measured on MgCu2SiS4 (Pmn21): optical gap 3.2 eV (at an unstated temperature, by diffuse reflectance).", "Measured on MgCu2SiS4 (Pmn21): volume 18.83 Å³/atom (293 K, diffraction)."], "notes_on_the_results": {"notes": ["Through its 4 S, Cu shares corners with 4 Cu (Cu–S–Cu 112°), 4 Mg and 4 Si. Through its 4 S, Mg shares corners with 8 Cu and 4 Si. Through its 4 S, Si shares corners with 8 Cu and 4 Mg.", "Another structure of this formula, a measured one (COD 1562593) in space group Pmn2_1, is level with the crystal, and has nearly the same volume.", "No moments survive from a start with parallel spins.", "The band gap is direct, at Γ."]}, "run_times": {"relaxation_and_ground_state": ["The learned potential PET-MAD, first guess at the structure, which DFT may not use (8 atoms): 10 s on 4 vCPUs (AMD EPYC).", "r²SCAN single point, 2 runs (8 atoms): 8 s (75 k-points, spin-polarised) and 9 s (245 k-points) on 4 vCPUs (AMD EPYC).", "r²SCAN relaxation (8 atoms, 75 k-points, 5 steps): 9 s on 4 vCPUs (Intel Xeon).", "r²SCAN single point with band energies, 2 runs (8 atoms, 75 k-points): 6 s (bands at 3 k-points) and 12 s (bands at 61 k-points) on 4 vCPUs (AMD EPYC).", "Together these used 3.6 vCPU-minutes."]}}